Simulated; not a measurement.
{"formula": "Fe3Pt12Zn", "space_group": "P4/mmm", "property": "orbital make-up of the electronic states", "method": {"name": "r²SCAN, with Löwdin's projections of the states", "program": "our DFT code", "known_error": "In our tests on 61 crystals, our DFT code and VASP agreed within 0.05 eV on a centre and 1 point on a share nine times in ten, but another choice of orbitals often changes a share by 10 to 60% of itself, and typically moves a centre by 0.1 eV, or by 0.3 for an early metal's d and 0.7 for a metal's p."}, "notes": ["Our DFT code projects the states on free atoms' orbitals, made orthogonal by Löwdin's method, and our own script averages over energy, so counts and shares are approximate.", "A shell's centre is the mean energy of the middle 80% of its filled states, over all its element's atoms, and its marks are the means around their 10% and 90% points. Its count includes its share of the bonds, so a formally empty shell has one too.", "In our tests against measurement (in arXiv:1505.05245 and arXiv:2007.11150), r²SCAN put the d states of Zn and Cd 1.6 to 3.2 eV too high.", "Energies are from the Fermi level, and states are counted down to −12 eV, or −17 for Zn 3d. A shell may have gaps between its marks, so its centre is a mean and needn't be a level. Weight in a distant band can pull a mark far out, and the centre too.", "Densities of states are of both spins, and are converged to about 5%, except beside narrow peaks and in dips. Those at the Fermi level are averaged over about 0.1 eV, so beside a steep edge they take in its tail.", "The rest of the states lies in shells that aren't named, such as most elements' outer s, or in no orbital, as between the atoms. Most metals' empty p shells aren't projected on, so their neighbours' counts and shares take in part of that weight.", "These states are calculated without spin–orbit coupling, which would split Pt 5d.", "The remaining notes are on the crystal's structure and ground state.", "r²SCAN can give a metal moments that are too large, or that the real one lacks, and can choose the wrong order."], "values": {"filled_shells": {"Fe 3d": {"electrons_per_atom": 6.4, "centre_eV": -4.14, "lower_mark_eV": -6.2, "upper_mark_eV": -1.3}, "Pt 5d": {"electrons_per_atom": 9.0, "centre_eV": -3.59, "lower_mark_eV": -6.2, "upper_mark_eV": -1.1}, "Zn 3d": {"electrons_per_atom": 10.0, "centre_eV": -7.11, "lower_mark_eV": -7.5, "upper_mark_eV": -5.7}}, "states_at_the_fermi_level_per_eV_per_atom": 0.74, "mean_states_per_eV_per_atom_in_ranges_from_the_fermi_level": {"−1.5 to 0 eV": 0.89, "−0.3 to 0 eV": 0.77, "0 to 0.3 eV": 0.68, "0 to 1.5 eV": 0.77}, "shares_at_the_fermi_level_percent": {"Pt 5d": 79, "Fe 3d": 11, "the rest": 10}, "states_at_the_fermi_level_per_eV_per_atom_of_its_element": {"Fe 3d": 0.44, "Pt 5d": 0.78, "Zn 3d": 0.009}}, "structure": {"cell": {"a": 3.882, "c": 15.567}, "sites": [["Fe", "1a", 0, 0, 0], ["Fe", "2g", 0, 0, 0.2517], ["Pt", "1c", 0.5, 0.5, 0], ["Pt", "1d", 0.5, 0.5, 0.5], ["Pt", "2h", 0.5, 0.5, 0.2491], ["Pt", "4i", 0, 0.5, 0.1246], ["Pt", "4i", 0, 0.5, 0.3736], ["Zn", "1b", 0, 0, 0.5]], "relaxed_in": "r²SCAN", "starting_structure": "a calculated one from the Alexandria database"}, "ground_state": {"method": "r²SCAN", "program": "our DFT code", "energy_above_hull_meV_per_atom": 0, "magnetic_order": "antiferromagnetic"}, "notes_on_the_results": {"notes": ["Within 1.5 eV of the Fermi level the density of states, per eV and atom and averaged over about 0.1 eV, is highest (1.74) at +0.80 eV. It stays above half of that from +0.63 to +1.03 eV. Within 1.5 eV of the Fermi level it is lowest (0.34) at the upper end of that range."]}, "run_times": {"this_property": ["Our DFT code, r²SCAN single point with density of states (32 atoms, 225 k-points, 1,377-point k-mesh for the density of states, spin-polarised): 8.2 min on 16 vCPUs (Intel Xeon)."]}}